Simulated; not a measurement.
{"formula": "InHfTaO6", "space_group": "P-31c", "property": "lattice thermal conductivity", "of": {"temperature_K": 600}, "method": {"name": "the phonons' Boltzmann equation with three-phonon, four-phonon and isotope scattering, and wave-like tunnelling between branches, on forces from r²SCAN", "program": "The DFT code, phono3py 4.13 and FourPhonon 1.3, with our own scripts for the force constants", "known_error": "In our test of r²SCAN near 300 K on 7 crystals with such strongly damped phonons, it was typically a factor of 1.4 from the measured value, and mostly too low."}, "notes": ["The crystal is taken as perfectly ordered, and any mixing of its elements on one kind of site, as in a solid solution, would usually lower the conductivity, and greatly if their masses differ widely.", "The conductivity is a mean over directions, for the perfect lattice as it is at 0 K, whether or not that survives to this temperature.", "The force constants were fitted to the forces in 78 randomly displaced supercells, with Born charges found by perturbation theory with r²SCAN.", "The strongest bonds set the cubic forces' share, which says little of a loosely held atom.", "The carriers' medians are weighted by the heat that each mode carries, and that of the free path needn't be the product of the other two. These medians follow whichever modes still carry the heat, so more scattering can raise them.", "Branches are counted from the lowest at each wavevector.", "The phonons' mesh has 405 wavevectors, and a listed mode's share of the heat is that of all its equivalent wavevectors together. The modes nearest Γ also stand for the longer waves that the mesh misses, so their shares, and those of the lowest frequencies, depend on the mesh.", "Tunnelling between branches is in the conductivity, and is left out of the shares of the heat and of the medians.", "Wavevectors q are in the reciprocal axes of the conventional cell.", "The values leave out spin–orbit coupling.", "The remaining notes are on the crystal's structure and ground state.", "In a wide-gap oxide of Ti, V, Nb, Ta, Mo or W, the gap in r²SCAN is typically 0 to 15% below the measured edge of absorption, by our tests."], "caution": "Some of these results are doubtful; see the notes after them.", "values": {"conductivity_W_per_m_K": 3.9, "conductivity_by_axis_W_per_m_K": {"a": 4.2, "b": 4.2, "c": 3.3}, "isotopically_pure_conductivity_W_per_m_K": 3.9, "conductivity_in_100_nm_grains_W_per_m_K": 2.9, "conductivity_by_axis_within_one_100_nm_grain_W_per_m_K": {"a": 3.1, "b": 3.1, "c": 2.4}, "frequency_below_which_heat_is_carried_in_100_nm_grains_cm-1": {"50%": 82, "90%": 266}, "percent_of_heat_by_the_lowest_three_branches_in_100_nm_grains": 45, "lattice_thermal_diffusivity_mm2_per_s": 1.3, "isochoric_heat_capacity_MJ_per_m3_K": 3.11, "heat_carriers": {"median_free_path_nm": 30, "median_speed_km_per_s": 2.7, "median_lifetime_ps": 7.6, "percent_of_heat_capacity_that_carries_half_the_heat": 0.5}, "frequency_below_which_heat_is_carried_cm-1": {"50%": 51, "90%": 197}, "percent_of_heat_by_frequency_cm-1": {"0 to 50": 40, "50 to 100": 34, "100 to 150": 11, "150 to 200": 5, "200 to 250": 2, "250 to 300": 3, "300 to 350": 2, "over 350": 3}, "percent_of_heat_by_branch": {"1": 21, "2": 21, "3": 18, "4": 3, "5": 3, "6": 2, "7 to 54": 32}, "modes_that_carry_the_most_heat": [{"branch": 3, "at": "q = (1/9, 0, 0)", "equivalent_wavevectors": 6, "frequency_cm-1": 52, "speed_km_per_s": 6.2, "lifetime_ps": 18, "percent_of_heat": 10.5}, {"branch": 2, "at": "q = (1/9, 0, 0)", "equivalent_wavevectors": 6, "frequency_cm-1": 26, "speed_km_per_s": 3.1, "lifetime_ps": 58, "percent_of_heat": 8.5}, {"branch": 1, "at": "q = (1/9, 0, 1/5)", "equivalent_wavevectors": 12, "frequency_cm-1": 31, "speed_km_per_s": 2.7, "lifetime_ps": 44, "percent_of_heat": 8.3}, {"branch": 3, "at": "q = (0, 0, 1/5)", "equivalent_wavevectors": 2, "frequency_cm-1": 35, "speed_km_per_s": 4.7, "lifetime_ps": 51, "percent_of_heat": 5.5}, {"branch": 2, "at": "q = (1/9, 0, 1/5)", "equivalent_wavevectors": 12, "frequency_cm-1": 33, "speed_km_per_s": 2.9, "lifetime_ps": 16, "percent_of_heat": 3.4}, {"branch": 1, "at": "q = (1/9, 0, 2/5)", "equivalent_wavevectors": 12, "frequency_cm-1": 46, "speed_km_per_s": 2.5, "lifetime_ps": 24, "percent_of_heat": 3.0}, {"branch": 5, "at": "q = (1/9, 1/9, 0)", "equivalent_wavevectors": 6, "frequency_cm-1": 87, "speed_km_per_s": 5.7, "lifetime_ps": 5.6, "percent_of_heat": 2.0}, {"branch": 7, "at": "q = (1/9, 1/9, 1/5)", "equivalent_wavevectors": 6, "frequency_cm-1": 91, "speed_km_per_s": 5.0, "lifetime_ps": 7.1, "percent_of_heat": 1.9}], "heat_capacity_weighted_anharmonic_linewidth_percent_of_frequency": 4.7, "cubic_forces_at_classical_thermal_displacements_percent_of_harmonic": 19, "four_phonon_percent_of_heat_carrying_phonons_scattering": 10, "tunnelling_percent_of_conductivity": 15}, "structure": {"cell": {"a": 5.307, "c": 9.105}, "sites": [["In", "2b", 0, 0, 0], ["Hf", "2c", "1/3", "2/3", 0.25], ["Ta", "2d", "2/3", "1/3", 0.25], ["O", "12i", 0.013, 0.3541, 0.6331]], "relaxed_in": "r²SCAN", "starting_structure": "a calculated one from the Alexandria database"}, "ground_state": {"method": "r²SCAN", "program": "dft", "energy_above_hull_meV_per_atom": 98, "magnetic_order": "none"}, "notes_on_the_results": {"notes": ["The conductivity would be 10% higher without four-phonon scattering, and unchanged in the relaxation-time approximation.", "Our own correction for the longest sound waves, which phono3py's mesh samples poorly, gives 15% of the conductivity.", "The grains' walls are taken to scatter every phonon. The conductivity in grains includes 0.60 W/(m K) of tunnelling, which was calculated again with the walls' scattering added to the modes' widths. The values by axis within one grain include tunnelling.", "Tunnelling isn't calculated again for the mean values without four-phonon scattering and with one isotope of each element, but is held at 0.60 W/(m K).", "By the fitted force constants, the lowest optical mode at Γ is 56 cm⁻¹, moving the atoms mostly along c, with 62% of its kinetic energy on Hf and 36% on Ta; and the lowest mode of the waves that double the cell, at A, is 52 cm⁻¹, moving the atoms mostly perpendicular to c, with 34% of its kinetic energy on Hf, 33% on Ta, 17% on In and 16% on O. A mode can be low because its atoms are heavy, so these shares needn't show which atom is held most loosely.", "At 600 K its phonons are strongly damped. Heat then also shifts their frequencies, which is left out, and can change the value by a third or more.", "A separate calculation of its harmonic spectrum, by frozen waves, found no imaginary mode at its own wavevectors."]}, "run_times": {"this_property": ["Drawing of randomly displaced supercells: 2 s on 4 vCPUs (Intel Xeon).", "r²SCAN single point, 76 runs: from 8 s to 23 s (both of those: 90 atoms, 4 k-points) on 16 vCPUs, summing to 18 min.", "r²SCAN single point, 6 runs (54 atoms, 6 k-points): 18 to 22 s each on 4 vCPUs (AMD EPYC), summing to 1.9 min.", "r²SCAN DFPT permittivity and Born charges with their ground state (18 atoms, 48 k-points, further k-points of its own for the field's response): 14 s on 16 vCPUs (AMD EPYC).", "phono3py and FourPhonon, phonon Boltzmann transport with three-phonon scattering and randomly sampled four-phonon processes, after a fit of force constants to given forces (18 atoms, 405 three-phonon q-points): 3.3 min on 16 vCPUs (Intel Xeon).", "Together these used 5.7 vCPU-hours."]}}